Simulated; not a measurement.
{"formula": "TiCuP2", "space_group": "P4/nmm", "property": "optical response and colour of a metal", "method": {"name": "r²SCAN", "program": "dft", "known_error": "In our tests on 21 metals, its reflectance near 633 nm missed the measured one by 4 percentage points in the median, but by 19 to 28 in copper, TiN and AuAl₂, and in an earlier test by 38 in VN."}, "notes": ["The spectrum is that of independent particles, without local fields or spin–orbit coupling. The free electrons' damping isn't calculated, but taken as 0.1 eV. The transitions between bands are smeared by 0.1 eV, and their lifetimes, which would smooth peaks and dips, are left out.", "A reflectance is a flat surface's at normal incidence, and the colour is that of its mirror reflection in daylight. They and ε are means over polarisations. The film is free-standing and has that mean ε, and the sunlight is AM1.5G. The sphere is far smaller than the wavelength, and a value for a range is a mean over photon energy. The dip is the lowest clear local minimum from 390 to 750 nm, and its place is only rough.", "r²SCAN puts the filled d bands of Cu too high, so any transitions from them begin too low, in a true metal by some tenths of an eV.", "The lowest plasmon is taken as the first energy at which ε₁ rises through zero with an ε₂ under 2, or under 5 if that zero is sharp. The strongest peak of energy loss can lie far higher. Over 8 eV ε₁ often grazes zero, so the plasmon can be many eV wide, and another zero could have counted. Its energy hasn't been tested against measurement."], "structure": {"origin_choice": 2, "cell": {"a": 3.475, "c": 8.992}, "sites": [["Ti", "2c", 0.25, 0.25, 0.2915], ["Cu", "2a", 0.75, 0.25, 0], ["P", "2b", 0.75, 0.25, 0.5], ["P", "2c", 0.25, 0.25, 0.8168]], "relaxed_in": "r²SCAN", "starting_structure": "a calculated one from the Alexandria database"}, "values": {"unscreened_plasma_energy_of_free_electrons_eV": 4.16, "least_unscreened_plasma_energy_over_polarisations_eV": 2.78, "polarisation_of_plasmon_and_onset": "across c", "lowest_plasmon_eV": 19.84, "interband_onset_eV": null, "reflectance_percent": {"450 nm": 50, "550 nm": 55, "633 nm": 55, "650 nm": 55}, "permittivity_at_633_nm": {"ε1": 7.1, "ε2": 27}, "dip_in_reflectance": {"wavelength_nm": 400, "reflectance_percent": 46}, "interband_ε2": {"0.5 eV": 21, "0.75 eV": 20, "1 eV": 27, "1.25 eV": 28, "1.5 eV": 27, "2 eV": 27, "3 eV": 15, "5 eV": 12}, "colour_CIELAB": {"L*": 79, "a*": -1, "b*": 5, "C*": 5}, "sunlight_absorbed_by_an_opaque_piece_percent": 45, "daylight_through_a_10_nm_film_percent": 18, "width_of_hyperbolic_range_eV": 0.0, "absorption_of_a_small_sphere_in_water_um2_per_um3": {"400 to 700 nm": 12, "700 to 1350 nm": 4.0}, "mean_interband_ε2_from_800_to_2500_nm": 24}, "ground_state": {"method": "r²SCAN", "program": "dft", "energy_above_hull_meV_per_atom": 75, "magnetic_order": "none"}, "notes_on_the_results": {"notes": ["The free electrons' plasma energy is 4.16 eV (4.7 across c and 2.8 along c). The plasmon is given for light polarised across c, where the crystal conducts best. That polarisation's ε₁ first rises through zero at 0.77 eV, but with an ε₂ of 28 that is too damped to count as a plasmon. The lowest zero that is sharp, or has little loss, is the plasmon at 19.84 eV.", "Up to 8 eV, the mean ε₂ of the transitions between bands has a local peak of 28 at 1.2 eV. For light polarised across c, the ε₂ of the transitions between bands is already over 1 at 0.3 eV, the lowest energy that is looked at, so no onset is given. A clear window, in which it stays under 1 just above the plasmon, is looked for only where the plasmon lies under 5 eV.", "The absorption of a small sphere of it in water has no strong, clear peak between 0.5 and 5 eV, but rises to 44 μm² per μm³ by 5 eV. The sphere's plasmon needs ε₁ near −3.5 and a small ε₂.", "From 4.05 eV to 5.78 eV, ε₁ is negative for one polarisation and positive for another, and that is the widest of several such stretches. But to count as hyperbolic it has to be larger in size than ε₂ in both, and no such range is 0.05 eV wide. Within that stretch it comes nearest at 4.24 eV, where ε is −2.2 + 12i across c and 1.7 + 9.0i along c."]}, "run_times": {"this_property": ["r²SCAN single point with independent-particle optics (8 atoms, 588 k-points, 147-point k-mesh for the optics, 87 bands, k·p interpolation between the k-points): 35 s on 4 vCPUs (AMD EPYC)."]}}